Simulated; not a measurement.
{"formula": "La2PdGa2", "space_group": "C2/m", "property": "relaxed structure and formation energy", "method": {"name": "r²SCAN", "program": "dft", "known_error": "On alloys and other crystals with few anions or none in our tests, it missed measured formation enthalpies by 0.05 eV per atom and volumes by 1.5% on average. Its competing phases and elements may have used any of our builds. Put on one zero, their energies agreed within 0.13 meV per atom in nine of ten, but about one magnetic run in fifty ended in another state."}, "notes": ["The hull is built from a list of measured and predicted phases of these elements, in the same method. Most of those were relaxed by a learned potential and then loosely by DFT, which in a few left the potential's cell as it was.", "In our tests the cohesive energies of 22 transition metals missed by 0.4 eV per atom on average, and a compound carries its elements' errors in proportion.", "The states at the Fermi level are averaged over about 0.1 eV.", "A label such as La1 counts that element's sites, in the structure's order.", "The formation energy is relative to double hcp La, fcc Pd (ferromagnetic in r²SCAN, unlike the real metal; the moments lower that metal by about 10 meV per Pd atom) and α-Ga."], "values": {"formation_energy_eV_per_atom": -0.781, "energy_above_hull_meV_per_atom": 49, "cohesive_energy_eV_per_atom": 4.31, "band_gap_eV": 0.0, "states_at_fermi_level_per_eV_per_atom": 0.64, "unenhanced_sommerfeld_coefficient_mJ_per_K2_per_mol_of_atoms": 1.52, "density_g_per_cm3": 6.94, "volume_Å3_per_atom": 25.08, "magnetic_order": "none", "dimensions_of_bonding": 3, "is_polar": false, "nearest_neighbours_Å": {"Ga–Ga": 2.46, "Pd–Ga": 2.61, "La–Ga": 3.12, "La–Pd": 3.16}, "neighbours": {"La1": "4 Pd (2 at 3.21, 1 at 3.27 and 1 at 3.33 Å), 7 Ga at 3.21 to 3.41 Å and 1 La at 3.79 Å", "La2": "6 Ga (1 at 3.12, 3 at 3.23 and 2 at 3.29 Å), 2 Pd at 3.16 Å and 6 La at 3.79 to 4.11 Å", "Pd": "3 Ga (2 at 2.61 and 1 at 2.70 Å) and 6 La at 3.16 to 3.33 Å", "Ga1": "1 Ga at 2.46 Å, 2 Pd at 2.61 Å and 6 La at 3.12 to 3.41 Å", "Ga2": "1 Ga at 2.62 Å, 1 Pd at 2.70 Å (Ga–Ga–Pd 110°) and 7 La (3 at 3.23, 2 at 3.29 and 2 at 3.36 Å)"}, "lowest_mixture_of_other_formulas": [{"formula": "LaGa2", "space_group": "P6/mmm", "share_of_atoms": 0.6, "formation_energy_eV_per_atom": -0.819, "structure_is_from": "the Materials Project"}, {"formula": "LaPd", "space_group": "Cmcm", "share_of_atoms": 0.4, "formation_energy_eV_per_atom": -0.844, "structure_is_from": "the Materials Project"}], "energy_above_that_mixture_meV_per_atom": 49}, "structure": {"cell": {"a": 11.083, "b": 4.501, "c": 11.585, "beta": 119.78}, "sites": [["La", "4i", 0.0509, 0, 0.3459], ["La", "4i", 0.2023, 0, 0.1157], ["Pd", "4i", 0.2543, 0, 0.6752], ["Ga", "4i", 0.3734, 0, 0.4261], ["Ga", "4i", 0.4892, 0, 0.1075]], "relaxed_in": "r²SCAN", "before_relaxation": {"source": "a calculated one from the Alexandria database", "space_group": "C2/m", "cell": {"a": 10.728, "b": 4.628, "c": 11.24, "beta": 118.24}, "sites": [["La", "4i", 0.0199, 0, 0.3334], ["La", "4i", 0.1951, 0, 0.1174], ["Pd", "4i", 0.2679, 0, 0.6565], ["Ga", "4i", 0.3583, 0, 0.4412], ["Ga", "4i", 0.4854, 0, 0.1103]]}}, "notes_on_the_results": {"notes": ["DFT reaches this structure both by itself and after a learned potential has taken the relaxation's first steps. No distortion of lower symmetry was looked for, except any that an order of spins or orbitals brings, so the crystal may be unstable against one.", "Another structure of this formula, one from Alexandria in space group C2/m too but with its atoms arranged differently, lies 29 meV per atom below the crystal. That structure has a formation energy of −0.810 eV per atom and 23.5 Å³ per atom, and is listed with 10 atoms in its primitive cell. On its own mesh of k-points, that structure's gap is zero in r²SCAN.", "No lower state came from starting with parallel or opposed spins."]}, "run_times": {"relaxation_and_ground_state": ["The learned potential PET-MAD, first guess at the structure, which DFT may not use (10 atoms): 13 s on 4 vCPUs (Intel Xeon).", "r²SCAN single point, 4 runs (10 atoms): from 17 s (144 k-points, light settings) to 64 s (50 k-points, spin-polarised) on 4 vCPUs (Intel Xeon), summing to 2.8 min.", "r²SCAN single point, 9 runs: from 8 s (10 atoms, 128 k-points, spin-polarised, light settings) to 32 s (20 atoms, 72 k-points, spin-polarised, light settings) on 16 vCPUs, summing to 2.2 min.", "r²SCAN relaxation, 2 runs (10 atoms): 15 s (64 k-points, 9 steps) and 31 s (192 k-points, 11 steps) on 16 vCPUs (AMD EPYC).", "r²SCAN single point with band energies (10 atoms, 200 k-points, bands at 278 k-points): 18 s on 16 vCPUs (AMD EPYC).", "Together these used 65 vCPU-minutes."]}}